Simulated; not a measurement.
{"formula": "C10H14Cu2I2N4Se2", "space_group": "P2_1/c", "property": "band gap under pressure", "method": {"name": "r²SCAN+rVV10, from cells of slightly less and more volume with the shape and atoms relaxed, at 0 K", "program": "dft", "known_error": "In our tests of r²SCAN on nine mostly stiff crystals without moments, the gap's dE/d ln V was on average 1.0 eV from the measured one and its dE/dP 7 meV per GPa, though a soft crystal's error per GPa can be many times that."}, "notes": ["Its molecules, chains or layers are only weakly bound to one another, so the modulus, and any slope per GPa, is rough.", "The slopes leave out spin–orbit coupling, which can change them.", "The remaining notes are on the crystal's structure and ground state.", "r²SCAN binds monovalent Cu in halides too weakly against divalent Cu and the metal, by 0.3 to 0.5 eV for each Cu atom in our tests against measurement. So it makes the real CuCl, CuBr and CuI unstable, and halides with less Cu too stable.", "r²SCAN+rVV10 puts Cu's and Ag's filled d levels too high, so such a compound's gap is typically 0.6 to 1.1 eV too narrow, and can close."], "caution": "Some of these results are doubtful; see the notes after them.", "structure": {"cell": {"a": 9.788, "b": 10.547, "c": 7.909, "beta": 102.94}, "sites": [["Cu", "4e", 0.0642, 0.1213, 0.0348], ["C", "4e", 0.0485, 0.5316, 0.9493], ["C", "4e", 0.2384, 0.1262, 0.4576], ["C", "4e", 0.295, 0.5443, 0.1259], ["C", "4e", 0.4098, 0.0313, 0.6495], ["C", "4e", 0.4634, 0.2432, 0.5334], ["N", "4e", 0.1905, 0.0152, 0.5072], ["N", "4e", 0.3733, 0.1358, 0.5443], ["H", "4e", 0.0135, 0.5117, 0.8108], ["H", "4e", 0.0518, 0.634, 0.9702], ["H", "4e", 0.2768, 0.634, 0.182], ["H", "4e", 0.4188, 0.171, 0.0765], ["H", "4e", 0.4331, 0.7234, 0.8864], ["H", "4e", 0.4719, 0.243, 0.8996], ["H", "4e", 0.5136, 0.0214, 0.7307], ["Se", "4e", 0.1381, 0.2454, 0.3057], ["I", "4e", 0.209, 0.591, 0.5619]], "relaxed_in": "r²SCAN+rVV10", "starting_structure": "a measured one from the Crystallography Open Database"}, "values": {"gap_slope_with_pressure_meV_per_GPa": null, "gap_slope_with_log_volume_eV": null, "least_direct_gap_slope_with_log_volume_eV": null, "hydrostatic_bulk_modulus_GPa": 18.7}, "ground_state": {"method": "r²SCAN+rVV10", "program": "dft", "energy_above_hull_meV_per_atom": 210, "band_gap_eV": 2.59, "band_gap_with_spin_orbit_eV": 2.51, "magnetic_order": "none"}, "notes_on_the_results": {"notes": ["With 2% less and more volume (steps of 0.02 in ln V), and the shape and atoms relaxed, the pressure changes by +0.41 and −0.34 GPa, which is a bulk modulus of 18.7 GPa. Each 1% of volume changes a by 0.34%, b by 0.39% and c by 0.33%, and the angles too.", "The r²SCAN+rVV10 gap changes by −2 meV when squeezed and by −17 meV when stretched. Those make no single slope. The squeezed side alone gives a dE/d ln V of 0.12 eV and the stretched side −0.86, and neither counts as a result.", "The least direct gap changes by +4 meV when squeezed and by −16 meV when stretched. Those make no single slope. The squeezed side alone gives a dE/d ln V of −0.20 eV and the stretched side −0.78, and neither counts as a result."]}, "run_times": {"this_property": ["r²SCAN+rVV10 relaxation in a fixed cell, 9 runs (68 atoms, 48 k-points): from 39 s (1 step) to 3.0 min (8 steps) on 16 vCPUs (Intel Xeon), summing to 15 min.", "r²SCAN+rVV10 single point with band energies, 3 runs (68 atoms, 12 k-points, bands at 24 k-points): 27 to 34 s each on 16 vCPUs (Intel Xeon), summing to 90 s.", "Together these used 4.5 vCPU-hours."]}}